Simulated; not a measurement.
{"formula": "Zr2Nb4Ge3C3", "space_group": "C2/c", "property": "relaxed structure and formation energy", "method": {"name": "r²SCAN", "program": "dft", "known_error": "On alloys and other crystals with few anions or none in our tests, it missed measured formation enthalpies by 0.05 eV per atom and volumes by 1.5% on average. Its competing phases and elements may have used any of our builds. Put on one zero, their energies agreed within 0.13 meV per atom in nine of ten, but about one magnetic run in fifty ended in another state."}, "notes": ["A learned potential took the relaxation's first steps, and DFT finished it. No distortion of lower symmetry was looked for, except any that an order of spins or orbitals brings, so the crystal may be unstable against one.", "The hull is built from a list of measured and predicted phases of these elements, in the same method. Most of those were relaxed by a learned potential and then loosely by DFT, which in a few left the potential's cell as it was.", "In our tests the cohesive energies of 22 transition metals missed by 0.4 eV per atom on average, and a compound carries its elements' errors in proportion.", "The states at the Fermi level are averaged over about 0.1 eV.", "A label such as Nb1 counts that element's sites, in the structure's order.", "The formation energy is relative to ω-Zr (lower in r²SCAN than its usual form), bcc Nb, diamond Ge and graphite.", "Our list of phases has no other structure of this formula, so none was compared."], "structure": {"cell": {"a": 9.737, "b": 5.632, "c": 13.525, "beta": 104.02}, "sites": [["Zr", "8f", 0.0478, 0.0817, 0.8987], ["Nb", "8f", 0.1132, 0.414, 0.0885], ["Nb", "8f", 0.2216, 0.4182, 0.4114], ["Ge", "4e", 0, 0.5497, 0.25], ["Ge", "8f", 0.1832, 0.0995, 0.2507], ["C", "4c", 0.25, 0.25, 0], ["C", "8f", 0.0838, 0.2514, 0.4999]], "relaxed_in": "r²SCAN", "before_relaxation": {"source": "a calculated one from the Open Quantum Materials Database", "space_group": "C2/c", "cell": {"a": 9.744, "b": 5.632, "c": 13.684, "beta": 103.81}, "sites": [["Zr", "8f", 0.0485, 0.0825, 0.8998], ["Nb", "8f", 0.113, 0.4138, 0.0885], ["Nb", "8f", 0.2218, 0.4181, 0.4115], ["Ge", "4e", 0, 0.5504, 0.25], ["Ge", "8f", 0.1814, 0.0979, 0.2507], ["C", "4c", 0.25, 0.25, 0], ["C", "8f", 0.084, 0.2517, 0.5]]}}, "values": {"formation_energy_eV_per_atom": -0.696, "energy_above_hull_meV_per_atom": 37, "cohesive_energy_eV_per_atom": 6.66, "band_gap_eV": 0.0, "states_at_fermi_level_per_eV_per_atom": 0.48, "unenhanced_sommerfeld_coefficient_mJ_per_K2_per_mol_of_atoms": 1.13, "density_g_per_cm3": 7.46, "volume_Å3_per_atom": 14.99, "magnetic_order": "none", "dimensions_of_bonding": 3, "is_polar": false, "nearest_neighbours_Å": {"Nb–C": 2.2, "Zr–C": 2.3, "Nb–Ge": 2.77}, "neighbours": {"Zr": "3 C (2 at 2.30 and 1 at 2.31 Å), 3 Ge (1 at 2.83, 1 at 2.84 and 1 at 2.85 Å), 8 Nb at 3.11 to 3.27 Å and 1 Zr at 3.23 Å", "Nb1 and Nb2": "3 C at 2.20 to 2.21 Å, 3 Ge at 2.77 to 2.78 Å, 5 Nb at 2.99 to 3.26 Å and 4 Zr at 3.11 to 3.27 Å", "Ge1 and Ge2": "4 Nb at 2.77 to 2.78 Å, 2 Zr at 2.83 to 2.85 Å and 4 Ge at 3.10 Å", "C1 and C2": "4 Nb at 2.20 to 2.21 Å and 2 Zr at 2.30 to 2.31 Å [CNb₄Zr₂ octahedron, angles 85 to 95°]"}, "lowest_mixture_of_other_formulas": [{"formula": "Zr3Nb6C8", "space_group": "P-31m", "share_of_atoms": 0.455, "formation_energy_eV_per_atom": -0.828, "structure_is_from": "our own calculations"}, {"formula": "Zr2Nb3Ge4", "space_group": "Pnma", "share_of_atoms": 0.389, "formation_energy_eV_per_atom": -0.776, "structure_is_from": "the Materials Project"}, {"formula": "Nb6C5", "space_group": "C2/m", "share_of_atoms": 0.079, "formation_energy_eV_per_atom": -0.699, "structure_is_from": "the Materials Project"}, {"formula": "Ge", "share_of_atoms": 0.077}], "energy_above_that_mixture_meV_per_atom": 37}, "notes_on_the_results": {"notes": ["Through its 3 C, Zr shares edges with 1 Zr and 2 Nb, and corners with 1 Zr (Zr–C–Zr 180°) and 8 Nb. Through its 3 C, each Nb shares edges with 1 Zr and 2 Nb, and corners with 4 Zr and 5 Nb (Nb–C–Nb 94 to 180°). That count leaves out Ge.", "No lower state came from starting with parallel or opposed spins."]}, "run_times": {"relaxation_and_ground_state": ["The learned potential PET-MAD, first guess at the structure, which DFT may not use (24 atoms): 15 s on 4 vCPUs (AMD EPYC).", "r²SCAN single point, 13 runs: from 8 s (24 atoms, 90 k-points, light settings) to 44 s (24 atoms, 240 k-points) on 16 vCPUs, summing to 4.8 min.", "r²SCAN relaxation (24 atoms, 120 k-points, 6 steps): 29 s on 16 vCPUs (AMD EPYC).", "r²SCAN single point with band energies (24 atoms, 144 k-points, bands at 215 k-points): 74 s on 16 vCPUs (Intel Xeon).", "Together these used 1.8 vCPU-hours."]}}